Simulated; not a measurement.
{"formula": "Sr2CeThN4", "space_group": "P2/m", "property": "relaxed structure and formation energy", "method": {"name": "r²SCAN", "program": "our DFT code", "known_error": "On compounds other than oxides and halides in our tests, it missed measured formation enthalpies by 0.06 eV per atom and volumes by 1.6% on average. Its competing phases and elements may have used any of our builds. Put on one zero, their energies agreed within 0.13 meV per atom in nine of ten, but about one magnetic run in fifty ended in another state."}, "notes": ["A learned potential took the relaxation's first steps, and DFT finished it. No distortion of lower symmetry was looked for, except any that an order of spins or orbitals brings, so the crystal may be unstable against one.", "The values with spin–orbit coupling rest on a further run, with no atom moved. All the others leave it out. In our tests on ThN and ThTe, the coupling raised the formation energy by 0.01 eV per atom in our DFT code, but by 0.06 and 0.03 in VASP.", "The hull is built from a list of measured and predicted phases of these elements, in the same method. Most of those were relaxed by a learned potential and then loosely by DFT, which in a few left the potential's cell as it was.", "In our tests the cohesive energies of Th to Cm missed by up to 1 eV per atom.", "A label such as Sr1 counts that element's sites, in the structure's order.", "The formation energy is relative to fcc Sr (ferromagnetic in r²SCAN, unlike the real metal; the moments lower that metal by about 8 meV per Sr atom), fcc Ce, fcc Th and N₂ molecules.", "Our list of phases has no other structure of this formula, so none was compared.", "Thorium has no stable isotope, so this crystal is radioactive.", "The gap in r²SCAN is typically 20 to 30% too narrow, by our tests.", "With spin–orbit coupling a gap in r²SCAN is usually too narrow, so it needn't be nearer the real one than the gap without."], "structure": {"cell": {"a": 6.376, "b": 3.685, "c": 6.4, "beta": 109.38}, "sites": [["Sr", "1a", 0, 0, 0], ["Sr", "1e", 0.5, 0.5, 0], ["Ce", "1f", 0, 0.5, 0.5], ["Th", "1g", 0.5, 0, 0.5], ["N", "2m", 0.233, 0, 0.7082], ["N", "2n", 0.2599, 0.5, 0.2902]], "relaxed_in": "r²SCAN", "before_relaxation": {"source": "a calculated one from the Alexandria database", "space_group": "P2/m", "cell": {"a": 6.402, "b": 3.697, "c": 6.423, "beta": 109.44}, "sites": [["Sr", "1a", 0, 0, 0], ["Sr", "1e", 0.5, 0.5, 0], ["Ce", "1f", 0, 0.5, 0.5], ["Th", "1g", 0.5, 0, 0.5], ["N", "2m", 0.2326, 0, 0.7069], ["N", "2n", 0.2611, 0.5, 0.291]]}}, "values": {"formation_energy_eV_per_atom": -1.463, "energy_above_hull_meV_per_atom": 5, "cohesive_energy_eV_per_atom": 5.54, "band_gap_eV": 1.22, "gap_is_direct": true, "least_direct_gap_eV": 1.22, "density_g_per_cm3": 7.06, "volume_Å3_per_atom": 17.73, "magnetic_order": "none", "formation_energy_with_spin_orbit_eV_per_atom": -1.466, "band_gap_with_spin_orbit_eV": 0.91, "least_direct_gap_with_spin_orbit_eV": 0.95, "dimensions_of_bonding": 3, "is_polar": false, "nearest_neighbours_Å": {"Ce–N": 2.46, "Th–N": 2.49, "Sr–N": 2.75}, "neighbours": {"Sr1": "6 N at 2.75 Å [SrN₆ octahedron, angles 83 to 97°]", "Sr2": "6 N at 2.77 Å [SrN₆ octahedron, angles 83 to 97°]", "Ce": "6 N at 2.46 Å, 4 Th at 3.68 Å, 2 Ce at 3.68 Å and 6 Sr at 3.69 Å [CeN₆ octahedron, angles 83 to 97°]", "Th": "6 N at 2.49 Å, 4 Ce at 3.68 Å, 2 Th at 3.68 Å and 6 Sr at 3.69 Å [ThN₆ octahedron, angles 83 to 97°]", "N1": "2 Ce at 2.46 Å, 1 Th at 2.49 Å and 3 Sr (1 at 2.75 and 2 at 2.77 Å)", "N2": "1 Ce at 2.46 Å, 2 Th at 2.49 Å and 3 Sr (2 at 2.75 and 1 at 2.77 Å)"}, "shortest_distances_of_other_pairs_Å": {"Sr–Sr": 3.68}, "lowest_mixture_of_other_formulas": [{"formula": "SrCeN2", "space_group": "R-3m", "share_of_atoms": 0.5, "formation_energy_eV_per_atom": -1.399, "structure_is_from": "the Materials Project"}, {"formula": "SrThN2", "space_group": "R-3m", "share_of_atoms": 0.5, "formation_energy_eV_per_atom": -1.535, "structure_is_by_analogy": true}], "energy_above_that_mixture_meV_per_atom": 5}, "notes_on_the_results": {"notes": ["Through its 6 N, Sr1 shares edges with 6 Sr, 4 Ce and 2 Th, and corners with 6 Th. Through its 6 N, Sr2 shares edges with 6 Sr, 2 Ce and 4 Th, and corners with 6 Ce. Through its 6 N, Ce shares edges with 6 Sr, 2 Ce and 4 Th, and corners with 6 Sr. Through its 6 N, Th shares edges with 6 Sr, 4 Ce and 2 Th, and corners with 6 Sr.", "No moments survive from a start with parallel spins.", "The band gap is direct, at the zone-boundary point k = (0.5, 0.5, −0.5). Here k is in the reciprocal axes of the conventional cell."]}, "run_times": {"relaxation_and_ground_state": ["The learned potential PET-MAD, first guess at the structure, which DFT may not use (8 atoms): 11 s on 4 vCPUs (Intel Xeon).", "Our DFT code, r²SCAN single point, 3 runs (8 atoms): from 5 s (48 k-points) to 32 s (250 k-points) on 4 vCPUs, summing to 49 s.", "Our DFT code, r²SCAN relaxation (8 atoms, 54 k-points, 6 steps): 15 s on 4 vCPUs (Intel Xeon).", "Our DFT code, r²SCAN single point with band energies, 2 runs (8 atoms, 54 k-points): 6 s (bands at 10 k-points) and 12 s (bands at 137 k-points) on 4 vCPUs (Intel Xeon).", "Our DFT code, r²SCAN+SOC single point with band energies (8 atoms, 48 k-points, bands at 11 k-points): 10 s on 4 vCPUs (Intel Xeon).", "Our DFT code, r²SCAN+SOC single point with band energies (8 atoms, 48 k-points, with a search for the band edges over many further k-points): 6 s on 16 vCPUs (AMD EPYC).", "Together these used 8.5 vCPU-minutes."]}}